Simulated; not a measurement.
{"formula": "Na2Cr2SbS6", "space_group": "C2/m", "property": "band gap", "method": {"name": "HSE06, without phonons or spin–orbit coupling, but for the values that name the coupling", "program": "dft", "known_error": "In our tests on 44 magnetic insulators of 3d metals, HSE06 missed the measured gap, mostly an edge of absorption, by 0.7 eV on average, and was usually too wide."}, "notes": ["The least direct gap is taken within one spin.", "HSE06's band edges were sought on its k-mesh, at points where the ground state's bands lie at or near their edges, and where its own levels pointed to a narrower gap. So a place that symmetry doesn't fix is usually taken from those bands, and is only rough.", "HSE06 can open a false gap in a magnetic chalcogenide, pnictide or intermetallic compound of V, Cr, Fe, Co or Ni that is really a metal, or make a real gap far too wide: in one of our tests three times the measured one.", "That is with the moments along c, and is only an estimate, since a magnet's band edges may be other states in the two methods.", "Coordinates of k are in the reciprocal axes of the conventional cell.", "The remaining notes are on the crystal's structure and ground state.", "r²SCAN can choose the wrong magnetic order, or give one to a crystal that really has none."], "caution": "The crystal's structure or ground state is in some doubt; see the notes after the results.", "structure": {"cell": {"a": 6.246, "b": 10.944, "c": 6.932, "beta": 106.94}, "sites": [["Na", "4g", 0, 0.1617, 0], ["Cr", "4h", 0, 0.3327, 0.5], ["Sb", "2c", 0, 0, 0.5], ["S", "4i", 0.2893, 0, 0.2963], ["S", "8j", 0.2405, 0.1783, 0.7011]], "relaxed_in": "r²SCAN", "starting_structure": "a calculated one from the Alexandria database"}, "values": {"band_gap_eV": 0.63, "gap_type": "between opposite spins", "valence_top_at": "near k = (0.01, 0.34, 0.02)", "conduction_bottom_at": "near k = (0.6, 0.01, −0.56)", "least_direct_gap_eV": 2.1, "least_direct_gap_at": "near k = (0.33, 1, −0.33)", "band_gap_with_spin_orbit_eV": 0.63}, "ground_state": {"method": "r²SCAN", "program": "dft", "energy_above_hull_meV_per_atom": 1, "band_gap_eV": 0.41, "band_gap_with_spin_orbit_eV": 0.41, "magnetic_order": "ferromagnetic", "kind_of_order_is_decided_in_this_method": false}, "notes_on_the_results": {"notes": ["The valence top is in the minority spin, and the conduction bottom in the other.", "Spin–orbit coupling doesn't change the gap in r²SCAN on this structure, and so is taken not to change HSE06's.", "The remaining notes are on the crystal's structure and ground state.", "The magnetic order is undecided, since the lowest states are too close to rank with confidence."]}, "run_times": {"this_property": ["HSE06 single point with band energies, 2 runs (11 atoms, 36 k-points, bands at 6 k-points, spin-polarised): 36 to 42 s each on 16 vCPUs (Intel Xeon).", "PBEsol+U single point, 6 runs (11 atoms, 18 k-points, spin-polarised): 7 to 14 s each on 4 vCPUs (Intel Xeon), summing to 58 s.", "PBEsol+U search for the lowest filling of the orbitals (11 atoms, 18 k-points, spin-polarised, light settings): 9 s on 4 vCPUs (Intel Xeon).", "Together these used 25 vCPU-minutes."]}}